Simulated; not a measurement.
{"property": "core-level binding energies and their shifts (XPS)", "surface": "bare Mo(110)", "species": "What this step leaves on the surface.", "step": "Dissociative adsorption, on bare Mo(110): N₂H₄ dissociates at its N–N bond", "equation": "N₂H₄ → NH₂* + NH₂*", "notation": "A star marks what is bound to the surface.", "molecules": ["N₂H₄, hydrazine"], "structure_from": "r²SCAN+rVV10 in our DFT code relaxed it, after a search with a learned potential. In that functional the step's energy is -4.68 eV, where a negative one is downhill. That doesn't show that the step occurs, and the product may have lower forms.", "series": ["Core levels after a step on several surfaces: N₂H₄ dissociates at its N–N bond, changing the surface"], "slab": "The slab was cut from the bulk crystal, with 4 atomic layers. The lowest 2 are held at the bulk's places. Here its cell has 64 Mo, 2 N and 4 H in all, on 1.12 nm², which makes 0.89 of the added species per nm².", "definition": "A binding energy is the energy that takes one electron out of that atom's core shell, with the other electrons relaxed and the nuclei held, as in the main line of an X-ray photoelectron spectrum (XPS). It counts from the Fermi level. For a shift from a gas, the clean face's work function is added. A shift is this line less the other, so that a positive one is a higher binding energy. Its initial-state part is the change in the depth of the shell's Kohn–Sham level without a hole, and its final-state part is the rest, which is negative where the hole is better screened. Satellites, multiplets and vibrations are left out.", "method": "Plane-wave PAW DFT in VASP 6.6.1, in r²SCAN, RPBE and PBEsol, all on that one structure, with a cutoff of 450 eV, real-space projectors, Gaussian smearing of 0.15 eV, a Γ-centred 3×3 mesh, and the Coulomb kernel cut off across the vacuum. The PAW files are Mo_sv, N_GW and H. Each energy is the difference of two self-consistent total energies, with and without the hole (ΔSCF). The hole is spherical and has no spin, and the rest of the core is frozen. The runs have no spin. The electron goes to the Fermi level. Our own classical correction, for a charge and its mirror image with the calculated dipole, takes out the repulsion of the hole's periodic images. Charges are Bader's, from critic2, and count the hole's own. They're only a rough guide to a shift, since a hole makes its atom's basin swell, and the border between two atoms of one element moves easily. So a species' gain of Bader electrons overstates what the hole draws from the slab, most of all where its atom is bonded to the surface. A bond here is a distance within about 0.4 Å of the sum of two covalent radii.", "scale": "The calculation gives only differences, so each functional is made to match one measured line of each element, which no shift depends on: N 1s at 405.52 eV in NH3 gas (as given by Jana and Herbert, 2023); Mo 3d5/2 at 227.9 eV from the Fermi level in molybdenum (as given by the X-Ray Data Booklet).", "known_errors": "Our lab check was on faces of metals, clean and with atoms or small molecules. r²SCAN missed 19 measured shifts of the substrate's own top atoms by 0.07 eV on average, or 20% of their mean size (RPBE by 0.06 eV and PBEsol by 0.06 eV), and by 0.1 at most, and had the right sign in 15 of the 15 of 0.2 eV or more. It missed 34 binding energies by 0.20 eV on average, or 0.05% (RPBE by 0.26 eV and PBEsol by 0.27 eV), and by 0.7 at most. In a change of those from one species or surface to another it missed by 0.29 eV, or 23% of the changes' mean size. That met our own marks. On the molecules by which we chose the PAW files, r²SCAN's shifts differed on average from those of all-electron PySCF, whose whole core relaxes, by 0.04 eV for N (1%; 8 molecules; 0.02 eV in the final-state part alone) and 0.17 eV for Mo (3%; 4 molecules; 0.04 eV in the final-state part alone). In tests on Al, Cu or Ru, a line moved by 0.02 eV on average and 0.07 at most with the holes twice as far apart, at the same coverage (6 holes, in PBEsol); by 0.01 eV on average and 0.02 at most with a finer k-mesh (6 holes, in PBEsol); by 0.04 eV on average and 0.14 at most with a cutoff of 600 eV and exact projectors (6 holes, in r²SCAN). At the top of a tall species the holes' distance moved one by 0.11 eV. No thicker slab of a metal was tested. No shift of a surface species from a free molecule was checked against measurements, and such a one also has the error of the face's vacuum level. The lines are for this coverage, and include the field of the species in the other cells. In three PBEsol tests outside metals, a quarter of the coverage moved a line by 0.14 to 0.37 eV, or 14 to 27% of the species' change to the vacuum level. A line also depends on its structure: bonds 0.02 Å shorter moved one molecule's Hf 4f by 0.22 eV.", "substrate": {"about": "Its own lines are of a hole in a supercell of 64 atoms of the bulk crystal, at the slab's calculated lattice. The scales' crystals have lattices of their own, so even a pure metal's line can differ a little from the one that sets its scale.", "binding_energy_eV": {"Mo 3d5/2": {"r²SCAN": 227.9, "RPBE": 227.9, "PBEsol": 227.9}}, "clean_face's_work_function_eV": {"r²SCAN": 4.63, "RPBE": 4.45, "PBEsol": 4.74}, "work_function_with_the_species_in_r²SCAN_eV": 4.04}, "lines": [{"line": "N 1s", "atom": "N1", "which_is": "N in NH2, bonded to 2 H, and to 2 Mo of the surface", "atoms_like_it_with_itself": 2, "bond_lengths_ang": {"H": [1.02, 1.02], "surface Mo": [2.16, 2.18]}, "height_over_the_clean_face's_outermost_heavy_atom_ang": 1.8, "binding_energy_eV": {"r²SCAN": 398.04, "RPBE": 398.08, "PBEsol": 398.16}, "shifts": [{"from": "free N2H4's N bonded to 2 H and N", "eV": {"r²SCAN": -3.29, "RPBE": -3.4, "PBEsol": -3.11}, "initial-state_part_in_r²SCAN_eV": 0.72, "final-state_part_in_r²SCAN_eV": -4.01}], "in_r²SCAN": {"bader_charge_without_and_with_the_hole_e": [-1.35, -1.31], "species'_gain_of_bader_electrons_with_the_hole": 0.54, "correction_for_the_hole's_images_already_included_eV": -0.01}}, {"line": "Mo 3d5/2", "atom": "Mo2", "which_is": "surface Mo bonded to 10 Mo, and to N of the species", "atoms_like_it_with_itself": 4, "bond_lengths_ang": {"Mo": "2.63 to 3.21", "species N": [2.18]}, "height_over_the_clean_face's_outermost_heavy_atom_ang": 0.1, "binding_energy_eV": {"r²SCAN": 227.75, "RPBE": 227.73, "PBEsol": 227.74}, "shifts": [{"from": "the substrate's own line", "eV": {"r²SCAN": -0.15, "RPBE": -0.16, "PBEsol": -0.16}, "initial-state_part_in_r²SCAN_eV": -0.04, "final-state_part_in_r²SCAN_eV": -0.11}], "in_r²SCAN": {"bader_charge_without_and_with_the_hole_e": [0.27, -0.17], "range_of_the_like_atoms'_initial-state_shifts_from_this_one_eV": [0.0, 0.08], "correction_for_the_hole's_images_already_included_eV": 0.0}}], "agreement_of_the_functionals": {"shifts_whose_sign_they_agree_on": 2, "shifts_whose_sign_they_disagree_on": 0, "their_mean_span": "0.16 eV, or 9% of the shifts' mean size"}, "clean_face's_top_atoms'_binding_energies_in_r²SCAN_eV": ["Mo bonded to 10 Mo, 0.0 Å deep: 227.71", "Mo bonded to 14 Mo, 2.1 Å deep: 228.03"], "structure": {"about": "In Å, with z along the outward normal. The atoms with lines are numbered, and the rest of the species and the slab's nearest atoms follow.", "cell_ang": [[10.891, 0.0, 0.0], [-3.63, 10.268, 0.0], [0.0, 0.0, 19.0]], "atoms": ["N1 0.00 0.00 0.00", "Mo2 -1.34 0.06 -1.71", "N -1.80 -2.67 0.00", "H -1.78 -3.49 0.60", "H -1.88 -1.85 0.59", "H 0.08 -0.82 0.59", "H -0.02 0.82 0.60", "Mo 1.38 -0.09 -1.67", "Mo -3.18 -2.58 -1.67", "Mo -0.46 -2.73 -1.71", "Mo -0.44 1.22 -3.89", "Mo -2.27 2.53 -1.78", "Mo -4.05 -0.05 -1.77", "Mo -2.26 -1.35 -3.88", "Mo 0.49 2.58 -1.81", "Mo -2.29 -5.25 -1.81", "Mo -3.17 1.22 -3.91", "Mo 0.46 -1.33 -3.88"]}, "run_times": ["the ground state of a slab in VASP, in PBEsol and then RPBE and then r²SCAN (70 atoms): 1,437 s on 16 vCPUs (AMD EPYC).", "a core hole of a slab in VASP, in PBEsol and then RPBE and then r²SCAN, 2 runs (70 atoms): 2,139 to 3,405 s each on 16 vCPUs (AMD EPYC)."]}